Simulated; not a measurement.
{"formula": "ScNbO4", "space_group": "P2/c", "property": "phonon-limited carrier mobility", "of": {"carriers": "electrons"}, "method": {"name": "Iterated Boltzmann equation with all phonons and electron–phonon matrix elements in PBEsol at the structure given, dipoles and quadrupoles included, on bands that our own script fitted to HSE06's, without spin–orbit coupling", "program": "ABINIT 10.8.3, and our DFT code for HSE06's bands", "known_error": "It leaves out defects and polarons, and in our tests on oxides of early transition metals, for KTaO₃'s and anatase's electrons, it gave five and eight times the measured mobilities. Those tests didn't give the force constants the widened gap's screening."}, "notes": ["The conductivity mass is the harmonic mean over three axes.", "In an oxide whose conduction band is made of d states, as this one's may be, the electrons drag a distortion of the lattice along. This calculation leaves that out, and gave two such oxides five and eight times their measured mobilities.", "Values without an axis are means over directions.", "The remaining notes are on the crystal's structure and ground state.", "In a wide-gap oxide of Ti, V, Nb, Ta, Mo or W, the gap in r²SCAN is typically 0 to 15% below the measured edge of absorption, by our tests."], "caution": "Some of these results are doubtful; see the notes after them.", "structure": {"cell": {"a": 4.822, "b": 5.688, "c": 5.092, "beta": 91.07}, "sites": [["Sc", "2e", 0, 0.1824, 0.25], ["Nb", "2f", 0.5, 0.6839, 0.25], ["O", "4g", 0.2361, 0.1144, 0.5927], ["O", "4g", 0.2815, 0.3938, 0.0622]], "relaxed_in": "r²SCAN", "starting_structure": "a calculated one from the Materials Project"}, "values": {"drift_mobility_300K_cm2_per_V_s": 18, "principal_drift_mobility_300K_cm2_per_V_s": [14, 17, 22], "weighted_mobility_300K_cm2_per_V_s": 55, "diffusion_coefficient_300K_cm2_per_s": 0.47, "momentum_relaxation_time_300K_fs": 22, "acoustic_branches_share_of_resistance_to_nearest_5_percent": null, "conductivity_mass_300K_in_electron_masses": 2.2, "principal_conductivity_mass_300K_in_electron_masses": [1.8, 2.3, 2.9], "density_of_states_mass_of_all_valleys_300K_in_electron_masses": 2.1, "effective_density_of_states_300K_1e19_per_cm3": 7.9, "modelled_seebeck_coefficient_at_1e18_per_cm3_300K_microvolt_per_K": -550, "modelled_highest_power_factor_300K_microwatt_per_cm_K2": 7.0, "electronic_permittivity": 4.7, "static_permittivity": 26.4, "highest_phonon_energy_meV": 108}, "ground_state": {"method": "r²SCAN", "program": "our DFT code", "energy_above_hull_meV_per_atom": 0, "magnetic_order": "none"}, "notes_on_the_results": {"notes": ["Along at least one direction, the mobility isn't converged.", "The power factor isn't converged with the carriers' mesh of wavevectors.", "Of the electrons, 93% lie in one valley at Γ and 5% in two valleys near k = (0.42, 0, 0.45) in the cell's reciprocal vectors (83 meV further from the gap). HSE06 can misplace one valley against another by 0.1 eV, which could change the mobility severalfold. The valleys' places and number are PBEsol's.", "The acoustic phonons (the three lowest branches) cause about 5% of the resistance, as found by a run with them alone.", "The permittivities are PBEsol's, with its gap widened by 1.59 eV, as much as HSE06 widens it between PBEsol's edges. 1/ε∞ − 1/ε₀, together with the polar phonons' energy, sets how strongly those of long wavelength scatter. At shorter wavelengths the scattering keeps more of PBEsol's own screening.", "The long-range part of PBEsol's force constants is given the same widened gap's screening, by our own script. That is approximate, since its reach in wavevector (0.25 Å⁻¹) is our own choice. It stiffens the polar phonons further from Γ than their fields are strengthened, which can leave the mobility a little too high.", "The Seebeck coefficient and the power factor are from a model with these carriers alone, in which the conductivity is a power of the energy, fitted to the Boltzmann equation's solution. The power factor is the highest within the doping that the model covers, at about 10²⁰ per cm³. The model leaves out scattering by dopants, screening by their carriers, and phonon drag. In our tests on 19 samples of seven crystals, within the doping that it covers, it gave 0.3 to 1.4 times the measured Seebeck coefficients, and typically 0.8 times. It gave 1.2 to 6 times four measured power factors. Whether a crystal with so wide a gap can be doped that far isn't calculated. With a third as many wavevectors the power factor is 52% higher, so it isn't converged. On that mesh the mobility changes the other way, so the difference comes from the model's fitted exponent or the density-of-states mass.", "With a third as many wavevectors for the carriers, the mobility is 5% lower. That is for the mean. The coarser mesh gives principal values of 13, 17 and 20, so the mobility isn't converged in at least one direction. That coarser mesh, or one like it, gave the acoustic phonons' share, which may be far off, so the share isn't among the values.", "So large a static permittivity rests on soft harmonic phonons, in a functional that didn't relax the structure, and may be far off. Seven such crystals got 0.5 to 4.7 times their measured values, and typically 1.2 times."]}, "run_times": {"this_property": ["ABINIT, PBEsol search for band valleys with its ground state (12 atoms): 28 min on 32 vCPUs (AMD EPYC).", "ABINIT, PBEsol DFPT electron–phonon coupling with its ground state and iterative Boltzmann mobilities (12 atoms, 36-point q-mesh, k-meshes up to 14×12×12 near the band edge): 4.3 h on 60 vCPUs (AMD EPYC)."]}}